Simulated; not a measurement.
{"formula": "Ba2CaPd4Ge3", "space_group": "P-4m2", "property": "plasma frequency and Fermi velocity", "method": {"name": "r²SCAN", "program": "The DFT code and BoltzTraP2 26.3.1", "known_error": "In our tests on 28 metals, its plasma frequencies missed the measured ones by 13% in the median and were mostly too high, most of all in the magnets Fe and FeSn, at 1.7 and 2.6 times the measured."}, "notes": ["BoltzTraP2 interpolated the bands from 243 irreducible k-points. The sums over the Fermi surface are at 300 K, without spin–orbit coupling. The plasma frequency is Drude's, unscreened. All electrons are taken to have one mean free path λ, which isn't calculated. Correlations that make electrons heavier are left out."], "structure": {"cell": {"a": 4.493, "c": 11.007}, "sites": [["Ba", "2g", 0, 0.5, 0.2627], ["Ca", "1a", 0, 0, 0], ["Pd", "1c", 0.5, 0.5, 0.5], ["Pd", "1d", 0, 0, 0.5], ["Pd", "2g", 0, 0.5, 0.8468], ["Ge", "1b", 0.5, 0.5, 0], ["Ge", "2g", 0, 0.5, 0.6118]], "relaxed_in": "r²SCAN", "starting_structure": "a calculated one from the Alexandria database"}, "values": {"plasma_frequency_eV": 3.21, "rms_fermi_velocity_1e5_m_per_s": 4.09, "resistivity_times_mean_free_path_1e-16_ohm_m2": 21.4, "lowest_plasma_frequency_eV": 2.16, "highest_plasma_frequency_eV": 3.63, "resistivity_times_mean_free_path_along_best_axis_1e-16_ohm_m2": 17.5, "resistivity_times_mean_free_path_along_worst_axis_1e-16_ohm_m2": 38.3}, "ground_state": {"method": "r²SCAN", "program": "dft", "energy_above_hull_meV_per_atom": 108, "magnetic_order": "none"}, "notes_on_the_results": {"notes": ["The plasma frequency is 3.63 eV in the ab plane and 2.16 along c, with a root mean square of 3.21. On their own k-mesh, these sums have 0.52 states per eV and atom at the Fermi level.", "The resistivity times λ is 17.5 × 10⁻¹⁶ Ω m² in the ab plane and 38.3 along c, with a harmonic mean of 21.4."]}, "run_times": {"this_property": ["r²SCAN single point with band energies (10 atoms, 196 k-points, bands at 50 k-points): 51 s on 4 vCPUs (Intel Xeon).", "r²SCAN single point with band energies, 4 runs (10 atoms, 196 k-points): from 10 s (bands at 105 k-points) to 43 s (bands at 320 k-points) on 16 vCPUs, summing to 1.7 min.", "BoltzTraP2, band interpolation and Boltzmann transport, 3 runs (10 atoms, 7 bands): from 5 s (50 irreducible k-points) to 6 s (243 irreducible k-points) on 4 vCPUs (AMD EPYC), summing to 17 s.", "Together these used 31 vCPU-minutes."]}}